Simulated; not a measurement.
{"formula": "Li8PbO6", "space_group": "R-3", "property": "point defect", "of": {"defect": "Li on Pb's site"}, "method": {"name": "DD-RSH-CAM supercell at one k-point, with the atoms held where r²SCAN left them after a search in PBEsol, and corrected for its size", "program": "VASP 6.6.1, with our DFT code for the band gap and the permittivities, and pydefect 0.10.1 for the correction"}, "notes": ["Charges from +3 to −3 were calculated, in a supercell of 90 atoms whose images lie 9.9 Å apart. There, at one mean-value k-point, away from Γ, VASP relaxed 31 defect structures with PBEsol, and then, with r²SCAN, the best at each charge that the defect held. A relaxation stops, often at its first step in the second functional, once it is predicted to gain under 4 meV more in the first or 8 meV in the second, and that gain is counted. One that runs out of steps may have up to 50 meV left. The size correction (after Kumagai and Oba) uses a static permittivity of 11.9 to 12.2 by axis.", "This Li has no valence electron left to give once the defect's charge is −3, so at +1 the further holes are on the host's atoms. Only the nearest neighbours are listed, so longer bonds may be left out.", "In our tests on nine oxides of Zn, Cd or main-group metals, DD-RSH-CAM's gap was always wider than the measured one, by 0.7 eV on average. So this gap may be too wide, and levels may lie nearer one edge or both than is given.", "The remaining notes are on the crystal's structure and ground state.", "The gap in r²SCAN is typically 20 to 30% too narrow, by our tests."], "caution": "Some of these results are doubtful; see the notes after them.", "values": {"host_band_gap_eV": 5.85, "stable_charges": null, "transition_levels": [{"charges": "+1/0", "above_valence_band_eV": null, "below_conduction_band_eV": null}, {"charges": "0/-2", "above_valence_band_eV": null, "below_conduction_band_eV": null}, {"charges": "-2/-3", "above_valence_band_eV": 3.35, "below_conduction_band_eV": 2.51}]}, "structure": {"cell": {"a": 5.521, "c": 15.626}, "sites": [["Li", "6c", 0, 0, 0.3491], ["Li", "18f", 0.0199, 0.3712, 0.8787], ["Pb", "3a", 0, 0, 0], ["O", "18f", 0.0083, 0.3559, 0.7507]], "relaxed_in": "r²SCAN", "starting_structure": "a measured one from the Crystallography Open Database"}, "ground_state": {"method": "r²SCAN", "program": "our DFT code", "energy_above_hull_meV_per_atom": 0, "magnetic_order": "none"}, "notes_on_the_results": {"notes": ["VASP then ran DD-RSH-CAM on five of the defect's structures and on the perfect cell, with the atoms held. Those are the states that were stable in r²SCAN or might become so, and the hybrid hasn't tested any other charge. The valence-band top is the perfect cell's highest level, moved by r²SCAN's step from its k-point to the true top, and the gap of 5.9 eV is DD-RSH-CAM's by our DFT code. These values leave out spin–orbit coupling, which widens the ground state's gap by 0.02 eV. DD-RSH-CAM's share of exact exchange falls from 100% at short range to 29% at long range, which is the inverse of the crystal's electronic permittivity, and is half way between at 0.4 Å.", "As the Fermi level rises through the gap, the defect's charge seems to go from +1 to 0, then −2, then −3. (+1/0) isn't settled, and came out 2.42 eV above the valence-band top and 3.43 eV below the conduction-band bottom. (0/−2) isn't settled: at a charge of −1, a further hole may well be held like the one before it, but this method can't show by how much. Whatever that state's energy, the charges 0 and −2 cross 2.84 eV above the valence-band top and 3.01 eV below the conduction-band bottom. The charge of 0 may not be stable at all, since the state at a charge of −1 may lie lower. (−2/−3) lies 3.35 eV above the valence-band top and 2.51 eV below the conduction-band bottom.", "Counting from the valence-band top, the study from r²SCAN's energies, in HSE06's gap of 4.1 eV, has (+1/0) at 1.04 eV; (0/−2) unsettled at 1.32 eV; (−2/−3) at 2.67 eV. That puts (+1/0) 3.04 eV and (−2/−3) 1.41 eV below HSE06's conduction-band bottom. That study's energy at a charge of −2 isn't plain r²SCAN's, whose self-interaction tends to spread a carrier. The trapped hole's energy is taken from its orbital, as calculated in the same structure without that carrier. Not all of that study's levels are settled.", "At a charge of −3, it has 6 O at 2.23 to 2.29 Å and 6 Li at 2.51 to 2.58 Å, where Pb had 6 O at 2.19 Å and 2 Li at 2.75 Å. At a charge of −2, with one unpaired electron and 84% of the atoms' spin on one O, it has 5 O at 2.00 to 2.29 Å and 1 Li at 2.41 Å, where Pb had 6 O at 2.19 Å (of which 1 O is now 2.49 Å away). At a charge of 0, with one unpaired electron and 74% of the atoms' spin on one O, it has 5 O at 2.01 to 2.41 Å and 3 Li at 2.33 Å, where Pb had 6 O at 2.19 Å (of which 1 O is now 2.57 Å away), and lies 0.4 Å off the site, and one O atom has moved 1.6 Å off its site, and two O have formed a bond of 1.48 Å. At a charge of +1, it has 4 O at 1.92 to 1.94 Å and 3 Li at 2.23 Å, where Pb had 6 O at 2.19 Å (of which 2 O are now 2.62 Å away), and lies 0.7 Å off the site, and one O atom has moved 1.8 Å off its site, and two O have formed a bond of 1.48 Å.", "At a charge of +1, DD-RSH-CAM leaves a force of 1.5 eV/Å, net of any in the perfect cell, on an atom, so that state might gain up to some tenths of an eV by relaxing. With self-interaction taken out, the study in r²SCAN traps a hole 2.67 eV from the valence-band top, at a charge of −2. Methods can differ by half an eV or more on such a carrier, even on one structure.", "In r²SCAN another spin lay about as low at a charge of 0. The hybrid wasn't run with that spin, so such a charge may be more stable than it seems here."], "on_the_method": {"known_error": "This sort of defect wasn't checked systematically, but donors' levels deeper than 0.1 eV were 0.4 eV from measured ones on average, and anion vacancies' 0.2 eV."}}, "run_times": {"this_property": ["Our DFT code, r²SCAN DFPT permittivity and Born charges with their ground state (15 atoms, 4×4×4 k-mesh, further k-points of its own for the field's response): 8 s on 16 vCPUs (AMD EPYC).", "Our DFT code, RPA@r²SCAN dielectric matrix at one q-point with its ground state (15 atoms, 4 k-points, 1,234 empty bands, 150 eV screening cutoff): 16 s on 16 vCPUs (Intel Xeon).", "Our DFT code, DD-RSH-CAM single point (15 atoms, 50 k-points): 21 s on 16 vCPUs (AMD EPYC).", "Our DFT code, DD-RSH-CAM's screened stand-in single point with band energies (15 atoms, 50 k-points, bands at 2 k-points): 34 s on 16 vCPUs (AMD EPYC).", "Our DFT code, r²SCAN single point (15 atoms, 4×4×4 k-mesh): 6 s on 4 vCPUs (AMD EPYC).", "Our DFT code, HSE06 single point with band energies (15 atoms, 50 k-points, bands at 2 k-points): 29 s on 16 vCPUs (AMD EPYC).", "Our DFT code, r²SCAN single point with band energies (15 atoms, 196 k-points, bands at 4 k-points): 7 s on 4 vCPUs (AMD EPYC).", "Our DFT code, r²SCAN DFPT Γ-point phonons, permittivity and Born charges with their ground state (15 atoms, 4×4×4 k-mesh, further k-points of its own for the field's response): 15 s on 16 vCPUs (AMD EPYC).", "pydefect, finite-size charge corrections, 42 runs: 2 to 7 s each on 4 vCPUs, summing to 1.9 min.", "Its runs, timed or not, include those on the perfect crystal, and the semilocal search for the defect's structures."]}}